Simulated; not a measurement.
{"formula": "SrCu2GeSe4", "space_group": "Ama2", "property": "point defect", "of": {"defect": "Cu vacancy"}, "method": {"name": "r²SCAN supercell at one k-point, searched from several starting structures in PBEsol, corrected for its size, and set against HSE06's band edges", "program": "VASP 6.6.1, with our DFT code for the band edges and the permittivity, and pydefect 0.10.1 for the correction"}, "notes": ["Charges from +1 to −1 were calculated, in a supercell of 48 atoms whose images lie 10.8 Å apart. There, at one mean-value k-point, away from Γ, VASP relaxed six defect structures with PBEsol, and then, with r²SCAN, the best at each charge that the defect held. A relaxation stops, often at its first step in the second functional, once it is predicted to gain under 4 meV more in the first or 8 meV in the second, and that gain is counted. One that runs out of steps may have up to 50 meV left. The size correction (after Kumagai and Oba) uses a static permittivity of 11.5 to 12.7 by axis.", "The remaining notes are on the crystal's structure and ground state.", "r²SCAN puts Cu's and Ag's filled d levels too high, so such a compound's gap is typically 0.6 to 1.1 eV too narrow, and can close."], "structure": {"cell": {"a": 10.763, "b": 10.816, "c": 6.57}, "sites": [["Sr", "4a", 0, 0, 0], ["Cu", "8c", 0.1301, 0.2189, 0.4054], ["Ge", "4b", 0.25, 0.3536, 0.903], ["Se", "4b", 0.25, 0.0522, 0.2451], ["Se", "4b", 0.25, 0.3934, 0.2587], ["Se", "8c", 0.0765, 0.2471, 0.7589]], "relaxed_in": "r²SCAN", "starting_structure": "a calculated one from the Materials Project"}, "values": {"host_band_gap_eV": 1.7, "stable_charges": [0, -1], "transition_levels": [{"charges": "0/-1", "above_valence_band_eV": 0.09, "below_conduction_band_eV": 1.61, "kind": "shallow acceptor"}], "formation_energy_with_fermi_level_at_valence_band_top_eV": {"0": 0.74, "-1": 0.83}, "formation_energy_with_fermi_level_in_mid_gap_eV": -0.02, "growth_for_these_energies": {"favours_the_defect": "most", "chemical_potentials_from_elements_at_0_K_eV": {"Cu": -0.09}, "in_equilibrium_with": ["the phases into which the crystal would decompose, in its place", "elemental Ge", "solid SrSe from the Materials Project", "solid Cu₅Ge₂Se₇ (structure by analogy)", "solid Sr₂Ge₂Se₅ from the Materials Project"]}}, "ground_state": {"method": "r²SCAN", "program": "our DFT code", "energy_above_hull_meV_per_atom": 12, "magnetic_order": "none"}, "notes_on_the_results": {"notes": ["Aligned by the mean electrostatic potential, HSE06's valence-band top lies 0.62 eV below r²SCAN's, and its conduction-band bottom 0.15 eV above r²SCAN's, whose gap is 0.92 eV with the supercell's settings. Unless it is said below, a deep level stays put while those edges move, so its depth changes by that edge's shift.", "The level (0/−1) is shallow: no deeper state of its hole was found by a search that began in PBEsol, and a hydrogen-like model with a calculated band mass of 0.99 free-electron masses binds it by roughly 0.09 eV.", "At a charge of −1, its 4 nearest Se (at first 2.41 to 2.48 Å away) move by under 0.05 Å on average, and its nearest Cu (at first 2.58 Å away) moves about 0.1 Å inwards.", "These energies put the crystal 12 meV per atom above its competing phases of other formulas, which is within the functional's error, so it is taken as level with them, which narrows the chemical potentials' range or fixes them.", "With the Fermi level less than 0.87 eV below the conduction-band bottom its energy is below zero, so it would form until it had pushed the Fermi level back."], "on_the_method": {"known_error": "This sort of defect wasn't checked systematically, but donors' levels deeper than 0.1 eV were 0.4 eV from measured ones on average, and anion vacancies' 0.6 eV; formation energies were 0.5 eV off for Schottky and Frenkel pairs, nearly all in halides, and a like calculation of neutral oxygen vacancies was 0.8 eV off."}}, "run_times": {"this_property": ["Our DFT code, r²SCAN single point (16 atoms, 32 k-points): 11 s on 4 vCPUs (Intel Xeon 6975P-C).", "Our DFT code, HSE06 single point with band energies (16 atoms, 63 k-points, bands at 3 k-points): 6.8 min on 16 vCPUs (Intel Xeon).", "Our DFT code, r²SCAN single point with band energies (16 atoms, 63 k-points, bands at 4 k-points): 29 s on 4 vCPUs (Intel Xeon).", "Our DFT code, r²SCAN DFPT Γ-point phonons, permittivity and Born charges with their ground state (16 atoms, 75 k-points, 320-point k-mesh for the density and further k-points of its own for the field's response): 8.2 min on 16 vCPUs (AMD EPYC).", "pydefect, finite-size charge corrections, 5 runs: 2 to 4 s each on 4 vCPUs (Intel Xeon), summing to 12 s.", "Its runs, timed or not, include those on the perfect crystal, and any on an element, but not those behind its hull of competing phases."]}}